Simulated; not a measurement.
{"formula": "AgTaO3", "space_group": "R-3c", "property": "point defect", "of": {"defect": "F on O's site"}, "method": {"name": "HSE06 supercell at one k-point, with the atoms held where r²SCAN left them after a search in PBEsol, and corrected for its size", "program": "VASP 6.6.1, with our DFT code for the band gap and the permittivities, and pydefect 0.10.1 for the correction"}, "notes": ["Only the nearest neighbours are listed, so longer bonds may be left out.", "A shallow level's depth isn't the hybrid's own, since the model takes its mass and permittivity from the study in r²SCAN. In such a compound of Ta, HSE06's gap may be too wide as well as too narrow, and the levels' depths err with it.", "The remaining notes are on the crystal's structure and ground state.", "r²SCAN puts Cu's and Ag's filled d levels too high, so such a compound's gap is typically 0.8 to 1.5 eV too narrow, and can close."], "caution": "Some of these results are doubtful; see the notes after them.", "values": {"host_band_gap_eV": 3.37, "stable_charges": [1, 0], "further_charges_may_be_stable": true, "transition_levels": [{"charges": "+1/0", "above_valence_band_eV": 3.37, "below_conduction_band_eV": 0.0, "kind": "shallow donor"}]}, "structure": {"cell": {"a": 5.522, "c": 13.763}, "sites": [["Ag", "6a", 0, 0, 0.25], ["Ta", "6b", 0, 0, 0], ["O", "18e", 0.442, 0, 0.25]], "relaxed_in": "r²SCAN", "starting_structure": "a calculated one from the Materials Project"}, "ground_state": {"method": "r²SCAN", "program": "our DFT code", "energy_above_hull_meV_per_atom": 0, "magnetic_order": "none"}, "notes_on_the_results": {"notes": ["Charges from +1 to −1 were calculated, in a supercell of 60 atoms whose images lie 9.6 Å apart. There, at one mean-value k-point, away from Γ, VASP relaxed ten defect structures with PBEsol, and then, with r²SCAN, the best at each charge that the defect held. A relaxation stops, often at its first step in the second functional, once it is predicted to gain under 4 meV more in the first or 8 meV in the second, and that gain is counted. One that runs out of steps may have up to 50 meV left. The size correction (after Kumagai and Oba) uses a static permittivity taken as over 200. In our DFT code's perturbation theory with r²SCAN a polar vibration is too near zero in frequency to fix the permittivity, and that vibration is taken as real and very soft.", "VASP then ran HSE06 on two of the defect's structures and on the perfect cell, with the atoms held. Those are the states that were stable in r²SCAN or might become so, and the hybrid hasn't tested any other charge. The valence-band top is the perfect cell's highest level, moved by r²SCAN's step from its k-point to the true top, and the gap of 3.4 eV is HSE06's by our DFT code. These values leave out spin–orbit coupling, which narrows the ground state's gap by 0.06 eV.", "As the Fermi level rises through the gap, the defect's charge goes from +1 to 0. (+1/0) is shallow: no deeper state of its electron was found, and a hydrogen-like model with a calculated band mass of 0.48 free-electron masses binds it by under 0.01 eV. No negative state was found to be stable in the gap.", "Counting from the valence-band top, the study from r²SCAN's energies, in the same gap, has (+1/0) shallow, under 0.01 eV from the conduction-band bottom by a hydrogen-like model.", "At a charge of +1, it has 2 Ta at 2.15 Å and 1 Ag at 2.54 Å, where O had 2 Ta at 1.99 Å and 1 Ag at 2.44 Å.", "In HSE06 some of the charge is in a band at a charge of 0, so that state is left out.", "At a charge of −1 the extra electrons spread widely from each of the search's usual starting structures that settled in PBEsol, whose conduction band lies too low. So four distorted starting structures were relaxed again at a k-point where that band lies 0.05 eV higher. None gave a settled structure with those electrons localised in the gap. A DX centre isn't ruled out.", "These further numbers aren't settled. A state at a charge of 0 isn't counted, since some of the charge is in a band. If it is counted, then by HSE06's own states, at +1 and 0, (+1/0) lies 0.41 eV inside the conduction band. The energy of so spread an electron depends on the cell. At its one k-point, the perfect crystal's lowest empty level lies 0.58 eV above the conduction-band bottom, and the electron gains up to 0.18 eV by exchange with itself."], "on_the_method": {"known_error": "Twenty donors' levels were 0.13 eV from measured ones on average, but the eight deeper than 0.1 eV were 0.3 off and the worst 1.2."}}, "run_times": {"this_property": ["Our DFT code, HSE06 single point with band energies (10 atoms, 4×4×4 k-mesh, bands at 2 k-points): 22 s on 16 vCPUs (AMD EPYC).", "Our DFT code, r²SCAN single point with band energies (10 atoms, 196 k-points, bands at 4 k-points): 9 s on 4 vCPUs (AMD EPYC).", "Our DFT code, r²SCAN DFPT Γ-point phonons, permittivity and Born charges with their ground state (10 atoms, 5×5×5 k-mesh, further k-points of its own for the field's response): 20 s on 16 vCPUs (AMD EPYC).", "Our DFT code, r²SCAN DFPT Γ-point phonons with their ground state (10 atoms, 8×8×8 k-mesh): 35 s on 16 vCPUs (AMD EPYC).", "pydefect, finite-size charge corrections, 11 runs: 2 to 3 s each on 4 vCPUs, summing to 26 s.", "Its runs, timed or not, include those on the perfect crystal, and the semilocal search for the defect's structures."]}}